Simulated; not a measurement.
{"formula": "K3(CO3)F", "space_group": "R-3c", "property": "refractive index and optical absorption", "method": {"name": "r²SCAN by independent particles, moved to HSE06's gap, without excitons, local fields, phonons or spin–orbit coupling", "program": "dft", "known_error": "In our tests on 54 crystals with direct gaps over 1.2 eV, it missed the refractive index measured below the gap by 3% on average, while Abbe numbers were about a quarter too high, and absorption near the edge was often only half the measured."}, "notes": ["The remaining notes are on the crystal's structure and ground state.", "The gap in r²SCAN is typically 20 to 30% too narrow, by our tests."], "structure": {"cell": {"a": 7.421, "c": 16.106}, "sites": [["K", "18e", 0.4305, 0, 0.25], ["C", "6a", 0, 0, 0.25], ["O", "18e", 0.8254, 0, 0.25], ["F", "6b", 0, 0, 0]], "relaxed_in": "r²SCAN", "starting_structure": "a measured one from the Crystallography Open Database"}, "values": {"refractive_index_at_long_wavelengths": 1.5, "electronic_permittivity": 2.25, "refractive_index_at_589_nm": 1.51, "refractive_index_at_589_nm_by_polarisation": {"across c": 1.54, "along c": 1.45}, "birefringence_at_long_wavelengths": 0.082, "birefringence_at_589_nm": 0.087, "abbe_number": 73, "onset_of_direct_absorption_at_1_per_μm_eV": 7.29, "onset_above_band_gap_eV": 1.41, "onset_of_direct_absorption_at_10_per_μm_eV": 8.49, "direct_absorption_at_589_nm_per_μm": 0, "efficiency_of_an_ideal_solar_cell_0.5_μm_thick_by_direct_absorption_percent": 0.0}, "ground_state": {"method": "r²SCAN", "program": "dft", "energy_above_hull_meV_per_atom": 3, "magnetic_order": "none"}, "notes_on_the_results": {"notes": ["Every transition is moved up by 1.19 eV, which makes the least direct gap 5.87 eV, as in HSE06. That is also its band gap.", "The transition across r²SCAN's least direct gap, at Γ, is forbidden or nearly so: its Kane energy 2|p|²/m is under 0.01 eV. The first transition at that point whose mean Kane energy is 1 eV or more lies 1.57 eV higher.", "Direct absorption that is under 1 per μm, but can still matter in a thick piece, begins at the least direct gap of 5.87 eV.", "Some polarisation reaches 1 per μm at 7.25 eV, and at 7.89 eV all of them do, a spread of 0.64 eV. By axis, it is first reached at 7.25 eV across c and 7.89 eV along c.", "Up to 13 eV, the mean ε₂, smoothed, has peaks of 5.1 at 8.7 eV and 1.4 at 10.6 eV.", "The onsets share the error of HSE06's gap. In our tests on crystals other than halides to which it gave 4 to 6 eV, HSE06 missed 14 measured band gaps by 0.4 eV on average, nearly always too narrow, and 28 edges of absorption by as much, either way."]}, "run_times": {"this_property": ["HSE06 single point with band energies (16 atoms, 3×3×3 k-mesh, bands at 3 k-points): 14 s on 16 vCPUs (AMD EPYC).", "r²SCAN single point with independent-particle optics, 2 runs (16 atoms, 4×4×4 k-mesh): 9 s (1 k-point for the optics, 33 empty bands) and 2.3 min (53 empty bands) on 4 vCPUs (AMD EPYC).", "Together these used 14 vCPU-minutes."]}}